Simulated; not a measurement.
{"formula": "Zr2N2Se", "space_group": "P-3m1", "property": "spin–orbit splittings at the band edges", "method": {"name": "r²SCAN with spin–orbit coupling", "program": "dft", "known_error": "In our tests on 11 semiconductors with no atom heavier than tellurium, r²SCAN's split-off energies were typically 5% under the measured ones (in Carrier and Wei, arXiv:cond-mat/0403409), while its gaps are usually too narrow, and its spin splittings have had only one test against measurement (Sakano et al., arXiv:1205.3005)."}, "notes": ["The bands, and so the gap, were made self-consistent with spin–orbit coupling, with no atom moved.", "The crystal has an inversion, which with time reversal keeps every level twofold, so no band's spins are split."], "caution": "Some of these results are doubtful; see the notes after them.", "structure": {"cell": {"a": 3.649, "c": 6.657}, "sites": [["Zr", "2d", "1/3", "2/3", 0.3045], ["N", "2d", "1/3", "2/3", 0.6306], ["Se", "1a", 0, 0, 0]], "relaxed_in": "r²SCAN", "starting_structure": "a calculated one from the Materials Project"}, "values": {"r²SCAN_gap_without_the_coupling_eV": 0.66, "r²SCAN_gap_with_the_coupling_eV": 0.63, "valence_top_at": "A", "conduction_bottom_at": "K", "valence_spin_splitting_meV": 0, "valence_spin_splitting_coefficient_α_eV_Å": 0, "conduction_spin_splitting_meV": 0, "conduction_spin_splitting_coefficient_α_eV_Å": 0}, "ground_state": {"method": "r²SCAN", "program": "dft", "energy_above_hull_meV_per_atom": 13, "magnetic_order": "none"}, "notes_on_the_results": {"notes": ["Without the coupling, the valence edge at Γ has three levels within 367 meV. With it, the second pair of levels there lies 262 meV lower than the first, and the third 540 meV lower. The closest fit to one threefold level has a split-off energy of 324 meV. That doesn't count as a value, since levels so far apart may be unrelated, and fit by chance.", "Without the coupling, the conduction edge isn't a threefold level that lies clear of the other bands, so it gets no split-off energy.", "The remaining notes are on the crystal's structure and ground state.", "The crystal lies 13 meV per atom above another structure of this formula, one from the Materials Project in space group P6_3/mmc.", "At its size, the gap in r²SCAN is typically 20 to 40% too narrow, by our tests, and can be under half the real one."]}, "run_times": {"this_property": ["r²SCAN+SOC single point with band energies (5 atoms, 243 k-points, with a search for the band edges over many further k-points): 5 s on 16 vCPUs (Intel Xeon)."]}}